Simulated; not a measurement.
{"material": "amorphous SiO₂/largely crystalline HfO₂ with an oxide layer of 50% Pa and 50% Ta, at 3.6×10¹⁴ cations/cm²", "family": "thinner and thicker dipole layers between amorphous silica and largely crystalline hafnia", "design": {"dopant": "Ta", "codopant": "Pa", "share": 50, "cations": 4}, "added_cations_1e14_per_cm2": {"Pa": 1.81, "Ta": 1.81}, "method": "Learned potentials made this structure. NEP89 quenched the two films, and PET-MAD relaxed them, and then, with every mass set to 25 u, melted the middle of the stack at 5000 K, held it at 3200 K for 4.5 ps, cooled it to 1400 K in 9 ps and then to 100 K, and relaxed it. r²SCAN at 500 eV (PAW, Γ point, dipole correction) then relaxed it for up to 12 steps, towards 0.12 eV/Å. Atoms tagged 0 stayed where the potentials put them, and those tagged 2 moved as one body. The undoped stacks' and crystalline oxides' values were calculated beforehand in the DFT code, with the same PAW files. A threshold shift is the vacuum step of a blank, which is the same stack with a layer of HfO₂, less this stack's. The blank's layer has as many cations as this one. What HSE06 adds to the blank is taken from a blank with eight. No cell was tested for whether bonds still join the silica to the hafnia.", "check_against_measurements": "At this dose the method failed its check. With La, Al and Y, mean shifts from the blank were 0.165 V off, where predicting no shift gives 0.166, though the three came out in the measured order. From the stack with no layer, which wasn't the check's zero, they were 0.05 V off. The measured values were interpolated or scaled from other doses, and the other elements and quantities are unchecked at this one. No measured shift was compared for Pa. Measured with Ta alone, in other stacks: about +0.1 V from a cap of unknown dose (Sato et al., VLSI Symposium 2008).", "limits": "There is no silicon channel, gate metal or fixed charge, and the layer was put at the interface by hand. The potentials have no explicit long-range electrostatics. PET-MAD's energies favour large dipoles more than r²SCAN's do, so it probably exaggerates differences between layers. The slab's free faces can set its gap. The melt's height is fixed by an assumed volume for each oxide, which the added thickness mostly repeats.", "note": "This is one small glass. Its step scatters from glass to glass by 0.6 to 1.2 V, depending on the layer, so only the mean of many is a prediction. A state's shares are as the DFT code divides it among the atoms, and another division would give other shares.", "zero_of_the_shifts": "The blank only adds HfO₂ to HfO₂, which should shift nothing, yet its vacuum step lies 0.21 ± 0.05 V from that of the stack with no layer, for an unknown cause. So the zero of these shifts is unsure by about that much, and those from the blank were mostly more negative than the measured ones.", "threshold_shift_of_all_cells_V": {"mean": -0.216, "standard_error": 0.064, "cells": 125, "mean_from_the_stack_with_no_layer": -0.003}, "r2SCAN": {"vacuum_step_hafnia_less_silica_eV": -2.356, "slab_gap_eV": 2.285, "highest_filled_state_shares": {"O": 0.96, "Si": 0.03, "Hf": 0.01, "Pa": 0.0, "Ta": 0.0}, "lowest_empty_state_shares": {"O": 0.09, "Si": 0.0, "Hf": 0.0, "Pa": 0.91, "Ta": 0.0}, "threshold_shift_V": 0.975, "largest_force_left_eV_per_angstrom": 0.111, "dopants": {"Pa": {"effective_coordination_number": 4.66, "oxygen_bond_angstrom": 2.126, "share_of_its_oxygens_on_Si": 0.27, "share_of_its_oxygens_on_Hf": 0.55}, "Ta": {"effective_coordination_number": 6.39, "oxygen_bond_angstrom": 2.034, "share_of_its_oxygens_on_Si": 0.21, "share_of_its_oxygens_on_Hf": 0.79}}, "Si_O_Si_bridges": 43, "oxygens_on_one_Si": 11, "O_O_bonds": 0}, "structure_from_the_learned_potentials": {"cell_angstrom": [10.5, 10.5, 28.0], "elements": "O O Si O O O O O O O Si O O O Si Si O O Si Si O O Si Si O O Si O Si Si O Si Si Si Si Si O Si Si O Si O Si O O O O O Si O O O O O O Si O O O O O O O Si O O Si O O O O O Hf O O Hf O O O O O Hf Hf Hf O Hf O O O O Hf O O O Hf O O Hf Hf O O O O O O O Hf O O O Hf Hf Hf O O O O O O O O Hf O O O Hf Hf Hf O Hf O Hf O O Hf O O O O Hf Hf Hf O O O O O O O O Pa O O Ta Ta O O Pa", "tags": "01011101001011010000100101111100011100000000010100001111011111011111100021121221221111222221221111221121121221112112212122112112122221121122122111111111111111", "positions_angstrom": [[8.918, 8.432, 8.264], [3.333, 0.272, 12.2], [9.775, 1.052, 7.031], [7.911, 10.236, 9.972], [9.675, 8.509, 10.858], [5.583, 0.65, 10.93], [4.837, 8.443, 7.862], [9.111, 4.306, 11.417], [6.283, 1.078, 8.478], [0.777, 1.049, 6.443], [6.357, 7.898, 11.834], [5.702, 6.305, 5.434], [4.149, 9.922, 14.513], [4.868, 6.482, 9.827], [7.134, 6.383, 6.306], [3.716, 8.942, 15.755], [3.78, 4.45, 5.179], [2.109, 9.531, 5.318], [1.842, 8.138, 6.16], [5.511, 2.351, 7.832], [9.852, 10.38, 12.871], [2.535, 3.349, 7.133], [4.111, 5.93, 5.83], [8.039, 3.819, 10.32], [6.579, 3.515, 7.61], [4.999, 8.768, 11.703], [0.491, 1.282, 9.892], [6.714, 2.503, 17.152], [0.144, 9.449, 11.782], [8.468, 8.73, 9.817], [4.159, 5.885, 7.454], [8.142, 3.76, 7.332], [2.794, 3.078, 8.702], [3.257, 0.655, 13.776], [2.555, 4.707, 11.11], [10.458, 3.557, 12.062], [8.94, 2.442, 6.731], [2.239, 0.499, 6.016], [9.228, 8.556, 6.674], [8.087, 7.658, 5.904], [5.133, 6.892, 8.297], [8.111, 5.044, 6.307], [3.501, 2.99, 5.868], [4.367, 2.756, 8.901], [4.866, 2.257, 6.358], [0.858, 10.406, 10.669], [2.849, 6.98, 5.511], [6.644, 4.623, 10.471], [3.508, 9.333, 8.192], [3.264, 0.193, 7.298], [6.653, 6.576, 7.848], [2.259, 8.384, 7.729], [7.237, 7.849, 10.454], [1.64, 3.64, 11.925], [3.148, 5.133, 17.158], [4.345, 10.126, 11.124], [0.204, 7.961, 6.216], [2.419, 4.413, 9.521], [7.587, 2.27, 10.484], [5.889, 6.398, 12.213], [7.167, 8.51, 13.119], [1.081, 8.478, 12.667], [8.663, 4.085, 8.843], [6.863, 0.938, 9.99], [3.582, 9.776, 9.736], [1.738, 0.687, 14.353], [5.385, 5.451, 10.993], [1.857, 1.874, 9.235], [4.039, 2.029, 14.103], [9.102, 10.183, 6.422], [2.8, 1.732, 5.086], [9.939, 0.973, 8.65], [10.36, 8.06, 22.488], [3.755, 10.035, 17.028], [8.724, 5.21, 19.214], [6.86, 2.812, 22.49], [1.627, 5.195, 19.304], [1.613, 4.105, 22.862], [3.36, 1.337, 21.1], [9.678, 2.497, 15.959], [10.359, 9.311, 20.904], [3.36, 2.811, 22.488], [6.925, 9.182, 18.853], [10.227, 9.337, 18.654], [5.429, 7.922, 18.6], [10.267, 0.986, 14.433], [8.61, 1.666, 22.914], [3.36, 6.588, 21.102], [6.861, 6.587, 21.102], [8.609, 9.355, 22.862], [8.611, 5.475, 21.389], [8.556, 0.079, 19.213], [10.361, 6.589, 21.098], [1.609, 1.664, 22.912], [8.536, 1.311, 17.15], [0.539, 6.268, 15.188], [1.583, 2.627, 18.832], [8.812, 6.341, 17.362], [3.36, 8.061, 22.489], [5.11, 1.665, 22.914], [1.641, 9.923, 19.166], [5.125, 2.715, 19.13], [10.36, 1.338, 21.102], [0.052, 4.968, 17.197], [6.851, 5.698, 17.684], [5.111, 6.915, 22.914], [1.587, 6.528, 16.885], [6.859, 9.31, 20.906], [10.359, 4.062, 20.908], [3.061, 5.675, 14.081], [6.932, 3.905, 18.728], [0.026, 3.818, 18.863], [6.862, 8.06, 22.489], [2.037, 6.164, 11.499], [8.467, 8.009, 18.706], [5.106, 4.106, 22.863], [8.607, 4.107, 22.864], [3.725, 2.595, 16.973], [6.86, 1.338, 21.102], [5.068, 10.49, 19.265], [8.613, 6.914, 22.914], [5.11, 0.224, 21.389], [6.726, 10.372, 17.154], [8.034, 7.882, 16.072], [3.36, 4.061, 20.904], [3.218, 3.764, 18.767], [5.119, 1.369, 17.646], [1.609, 0.225, 21.387], [4.908, 5.237, 19.108], [5.11, 5.475, 21.39], [5.11, 9.355, 22.862], [8.609, 0.226, 21.389], [6.86, 4.06, 20.906], [8.736, 2.751, 18.634], [3.481, 9.126, 18.84], [1.608, 9.355, 22.86], [1.568, 3.7, 15.332], [3.159, 7.399, 17.969], [3.36, 9.309, 20.905], [10.36, 2.811, 22.49], [1.45, 6.65, 13.328], [1.609, 5.475, 21.39], [1.609, 6.915, 22.914], [2.395, 8.046, 15.566], [5.222, 5.226, 15.876], [10.054, 10.481, 17.061], [8.29, 0.353, 15.099], [0.163, 7.568, 17.768], [10.347, 2.273, 10.962], [4.149, 4.528, 11.493], [3.609, 3.958, 15.08], [8.634, 5.15, 15.66], [0.065, 5.041, 13.204], [10.204, 4.346, 15.05], [4.926, 6.29, 17.422], [5.067, 7.978, 15.947], [10.056, 2.78, 13.524], [6.946, 9.19, 15.073]]}, "structure_after_r2SCAN": {"cell_angstrom": [10.5, 10.5, 28.0], "elements": "O O Si O O O O O O O Si O O O Si Si O O Si Si O O Si Si O O Si O Si Si O Si Si Si Si Si O Si Si O Si O Si O O O O O Si O O O O O O Si O O O O O O O Si O O Si O O O O O Hf O O Hf O O O O O Hf Hf Hf O Hf O O O O Hf O O O Hf O O Hf Hf O O O O O O O Hf O O O Hf Hf Hf O O O O O O O O Hf O O O Hf Hf Hf O Hf O Hf O O Hf O O O O Hf Hf Hf O O O O O O O O Pa O O Ta Ta O O Pa", "tags": "01011101001011010000100101111100011100000000010100001111011111011111100021121221221111222221221111221121121221112112212122112112122221121122122111111111111111", "positions_angstrom": [[8.918, 8.432, 8.264], [3.323, 0.404, 12.066], [9.775, 1.052, 7.031], [7.965, 10.275, 9.957], [9.63, 8.551, 10.915], [5.641, 0.604, 10.944], [4.837, 8.443, 7.862], [9.059, 4.333, 11.413], [6.283, 1.078, 8.478], [0.777, 1.049, 6.443], [6.337, 7.944, 11.764], [5.702, 6.305, 5.434], [4.332, 10.222, 14.323], [4.856, 6.503, 9.833], [7.134, 6.383, 6.306], [3.831, 9.212, 15.52], [3.78, 4.45, 5.179], [2.109, 9.531, 5.318], [1.842, 8.138, 6.16], [5.511, 2.351, 7.832], [9.895, 10.422, 12.959], [2.535, 3.349, 7.133], [4.111, 5.93, 5.83], [8.013, 3.827, 10.305], [6.579, 3.515, 7.61], [4.939, 8.765, 11.701], [0.475, 1.337, 9.869], [6.84, 2.749, 16.9], [0.113, 9.539, 11.779], [8.47, 8.757, 9.802], [4.159, 5.885, 7.454], [8.142, 3.76, 7.332], [2.794, 3.078, 8.702], [3.338, 0.891, 13.602], [2.56, 4.766, 11.047], [10.457, 3.638, 12.014], [8.94, 2.442, 6.731], [2.239, 0.499, 6.016], [9.228, 8.556, 6.674], [8.087, 7.658, 5.904], [5.133, 6.892, 8.297], [8.111, 5.044, 6.307], [3.501, 2.99, 5.868], [4.367, 2.756, 8.901], [4.866, 2.257, 6.358], [0.808, 10.475, 10.665], [2.849, 6.98, 5.511], [6.603, 4.609, 10.445], [3.508, 9.333, 8.192], [3.264, 0.193, 7.298], [6.653, 6.576, 7.848], [2.259, 8.384, 7.729], [7.189, 7.904, 10.376], [1.653, 3.716, 11.885], [3.298, 5.388, 16.868], [4.349, 10.143, 11.084], [0.204, 7.961, 6.216], [2.453, 4.441, 9.479], [7.583, 2.279, 10.493], [5.948, 6.432, 12.184], [7.201, 8.64, 12.97], [1.162, 8.62, 12.571], [8.663, 4.085, 8.843], [6.886, 0.944, 9.974], [3.573, 9.792, 9.722], [1.863, 0.866, 14.266], [5.392, 5.482, 10.986], [1.862, 1.888, 9.242], [4.079, 2.302, 13.842], [9.102, 10.183, 6.422], [2.8, 1.732, 5.086], [9.939, 0.973, 8.65], [10.485, 8.309, 22.175], [3.863, 10.313, 16.783], [8.845, 5.475, 18.9], [6.985, 3.061, 22.177], [1.75, 5.421, 18.996], [1.738, 4.354, 22.549], [3.485, 1.586, 20.787], [9.873, 2.721, 15.941], [10.483, 9.56, 20.591], [3.485, 3.06, 22.175], [7.049, 9.383, 18.553], [10.38, 9.582, 18.302], [5.532, 8.166, 18.358], [10.395, 1.08, 14.481], [8.735, 1.915, 22.601], [3.485, 6.837, 20.789], [6.986, 6.836, 20.789], [8.733, 9.604, 22.549], [8.735, 5.724, 21.076], [8.707, 0.34, 18.854], [10.486, 6.838, 20.785], [1.734, 1.913, 22.599], [8.589, 1.555, 17.008], [0.481, 6.554, 14.967], [1.702, 2.862, 18.531], [8.946, 6.616, 17.065], [3.485, 8.31, 22.176], [5.235, 1.914, 22.601], [1.758, 10.174, 18.856], [5.224, 2.95, 18.861], [10.484, 1.587, 20.788], [0.175, 5.232, 16.943], [6.954, 6.011, 17.426], [5.236, 7.164, 22.601], [1.72, 6.768, 16.54], [6.984, 9.559, 20.592], [10.484, 4.311, 20.595], [3.06, 6.036, 14.016], [7.033, 4.2, 18.44], [0.132, 4.036, 18.557], [6.986, 8.309, 22.176], [2.04, 6.243, 11.333], [8.631, 8.263, 18.464], [5.231, 4.354, 22.55], [8.732, 4.356, 22.551], [3.875, 2.879, 16.671], [6.985, 1.587, 20.789], [5.194, 10.732, 18.979], [8.737, 7.163, 22.601], [5.235, 0.473, 21.076], [6.808, 10.615, 16.905], [8.086, 8.194, 15.873], [3.485, 4.31, 20.591], [3.327, 4.013, 18.472], [5.221, 1.628, 17.38], [1.734, 0.474, 21.074], [5.042, 5.47, 18.816], [5.235, 5.724, 21.077], [5.234, 9.604, 22.549], [8.734, 0.475, 21.076], [6.985, 4.309, 20.593], [8.805, 3.006, 18.456], [3.607, 9.358, 18.552], [1.733, 9.604, 22.547], [1.694, 4.028, 15.152], [3.28, 7.638, 17.678], [3.485, 9.558, 20.592], [10.485, 3.06, 22.177], [1.417, 6.78, 13.121], [1.734, 5.724, 21.077], [1.734, 7.164, 22.601], [2.478, 8.379, 15.352], [5.338, 5.482, 15.574], [10.167, 10.683, 16.633], [8.265, 0.733, 14.928], [0.316, 7.824, 17.456], [10.35, 2.363, 10.921], [4.134, 4.607, 11.544], [3.713, 4.24, 14.797], [8.679, 5.294, 15.488], [0.063, 5.15, 13.059], [10.273, 4.5, 14.913], [5.042, 6.55, 17.117], [5.171, 8.246, 15.716], [10.136, 2.873, 13.502], [7.056, 9.53, 14.827]]}, "run_times": ["melt and quench of 2 cells with the learned potential PET-MAD, 64 runs (158 atoms): 1,996 to 6,061 s each on 4 vCPUs (AMD EPYC, Intel Xeon).", "r²SCAN relaxation, 128 runs (158 atoms): 222 to 3,724 s each on 16 vCPUs (AMD EPYC, Intel Xeon).", "HSE06 single point, 4 runs (158 atoms): 370 to 707 s each on 16 vCPUs (AMD EPYC, Intel Xeon)."]}